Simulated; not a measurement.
{"formula": "BaLaAgTe2S", "space_group": "Cmcm", "property": "electric field gradients and quadrupole couplings", "method": {"name": "r²SCAN+rVV10", "program": "dft", "known_error": "In our tests on 74 crystals, 83 quadrupole couplings of various elements lay typically 10% from the measured ones, and within 25% four times in five, though small ones can be far off."}, "notes": ["The gradients are for atoms at rest. Vzz is the tensor's principal value of largest size. A coupling is the size of eQVzz/h, for the isotope's tabulated quadrupole moment Q (Stone, IAEA, INDC(NDS)-0833, 2021).", "Spin–orbit coupling is left out, which can move the gradients at and beside Te. In our tests it moved some heavy elements' by next to nothing, and Bi's in Bi₂Se₃ by over half.", "The remaining notes are on the crystal's structure and ground state.", "r²SCAN+rVV10 puts Cu's and Ag's filled d levels too high, so such a compound's gap is typically 0.6 to 1.1 eV too narrow, and can close.", "With spin–orbit coupling a gap in r²SCAN+rVV10 is usually too narrow, so it needn't be nearer the real one than the gap without."], "structure": {"cell": {"a": 4.518, "b": 14.862, "c": 11.006}, "sites": [["Ag", "4c", 0, 0.4775, 0.25], ["Ba", "4c", 0, 0.7263, 0.25], ["La", "4a", 0, 0, 0], ["Te", "8f", 0, 0.3527, 0.0604], ["S", "4c", 0, 0.07, 0.25]], "relaxed_in": "r²SCAN+rVV10", "starting_structure": "a calculated one from the Open Quantum Materials Database"}, "values": {"sites": {"Ag": {"Vzz_1e21_V_per_m2": -1.18, "asymmetry": 0.76}, "Ba": {"Vzz_1e21_V_per_m2": 1.08, "asymmetry": 0.23, "isotope": "137Ba", "quadrupole_coupling_size_MHz": 6.17, "highest_NQR_line_MHz": 3.11}, "La": {"Vzz_1e21_V_per_m2": -3.3, "asymmetry": 0.3, "Vzz_axis": "at 13° to its shortest bond (to S)", "isotope": "139La", "quadrupole_coupling_size_MHz": 16.5, "highest_NQR_line_MHz": 3.49}, "Te": {"Vzz_1e21_V_per_m2": 15.4, "asymmetry": 0.21}, "S": {"Vzz_1e21_V_per_m2": 5.91, "asymmetry": 0.74, "isotope": "33S", "quadrupole_coupling_size_MHz": 9.91, "highest_NQR_line_MHz": 5.38}}}, "ground_state": {"method": "r²SCAN+rVV10", "program": "dft", "energy_above_hull_meV_per_atom": 20, "magnetic_order": "none"}, "run_times": {"this_property": ["r²SCAN+rVV10 single point with electric field gradients (12 atoms, 120 k-points): 30 s on 4 vCPUs (AMD EPYC)."]}}